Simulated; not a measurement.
{"formula": "Pd2AgSe", "space_group": "Cmcm", "property": "relaxed structure and formation energy", "method": {"name": "r²SCAN", "program": "dft", "known_error": "On compounds other than oxides and halides in our tests, it missed measured formation enthalpies by 0.06 eV per atom and volumes by 1.6% on average. Its competing phases and elements may have used any of our builds. Put on one zero, their energies agreed within 0.13 meV per atom in nine of ten, but about one magnetic run in fifty ended in another state."}, "notes": ["A learned potential took the relaxation's first steps, and DFT finished it. No distortion of lower symmetry was looked for, except any that an order of spins or orbitals brings, so the crystal may be unstable against one.", "The hull is built from a list of measured and predicted phases of these elements, in the same method. Most of those were relaxed by a learned potential and then loosely by DFT, which in a few left the potential's cell as it was.", "In our tests the cohesive energies of 22 transition metals missed by 0.4 eV per atom on average, and a compound carries its elements' errors in proportion.", "The states at the Fermi level are averaged over about 0.1 eV.", "The formation energy is relative to fcc Pd (ferromagnetic in r²SCAN, unlike the real metal; the moments lower that metal by about 10 meV per Pd atom), fcc Ag and trigonal Se.", "Our list of phases has no other structure of this formula, so none was compared."], "values": {"formation_energy_eV_per_atom": -0.129, "energy_above_hull_meV_per_atom": 106, "cohesive_energy_eV_per_atom": 3.53, "band_gap_eV": 0.0, "states_at_fermi_level_per_eV_per_atom": 0.55, "unenhanced_sommerfeld_coefficient_mJ_per_K2_per_mol_of_atoms": 1.3, "density_g_per_cm3": 9.63, "volume_Å3_per_atom": 17.23, "magnetic_order": "none", "dimensions_of_bonding": 3, "is_polar": false, "nearest_neighbours_Å": {"Pd–Se": 2.58, "Pd–Ag": 2.75}, "neighbours": {"Pd": "3 Se (1 at 2.58 and 2 at 2.59 Å), 4 Ag (2 at 2.75 and 2 at 2.91 Å) and 2 Pd at 2.82 and 3.04 Å", "Ag": "8 Pd (4 at 2.75 and 4 at 2.91 Å), 1 Se at 2.95 Å and 2 Ag at 2.96 Å", "Se": "6 Pd (2 at 2.58 and 4 at 2.59 Å) and 1 Ag at 2.95 Å"}, "lowest_mixture_of_other_formulas": [{"formula": "Pd17Se15", "space_group": "Pm-3m", "share_of_atoms": 0.533, "formation_energy_eV_per_atom": -0.375, "structure_is_from": "the Materials Project"}, {"formula": "Pd4Ag5", "space_group": "C2/m", "share_of_atoms": 0.3, "formation_energy_eV_per_atom": -0.076, "structure_is_from": "Alexandria"}, {"formula": "PdAg", "space_group": "R-3m", "share_of_atoms": 0.167, "formation_energy_eV_per_atom": -0.076, "structure_is_from": "the Materials Project"}], "energy_above_that_mixture_meV_per_atom": 106}, "structure": {"cell": {"a": 3.655, "b": 12.866, "c": 5.86}, "sites": [["Pd", "8f", 0, 0.1231, 0.0092], ["Ag", "4c", 0, 0.4849, 0.25], ["Se", "4c", 0, 0.7144, 0.25]], "relaxed_in": "r²SCAN", "before_relaxation": {"source": "a calculated one from the Alexandria database", "space_group": "Cmcm", "cell": {"a": 3.733, "b": 12.851, "c": 5.906}, "sites": [["Pd", "8f", 0, 0.124, 0.0096], ["Ag", "4c", 0, 0.4844, 0.25], ["Se", "4c", 0, 0.7136, 0.25]]}}, "notes_on_the_results": {"notes": ["Through its 3 Se, Pd shares edges with 3 Pd, and corners with 9 Pd (Pd–Se–Pd 72 to 133°). That count leaves out Ag.", "No lower state came from starting with parallel spins."]}, "run_times": {"relaxation_and_ground_state": ["The learned potential PET-MAD, first guess at the structure, which DFT may not use (8 atoms): 10 s on 4 vCPUs (AMD EPYC).", "r²SCAN single point, 5 runs (8 atoms): from 13 s (60 k-points, spin-polarised) to 28 s (648 k-points) on 4 vCPUs (Intel Xeon), summing to 95 s.", "r²SCAN relaxation (8 atoms, 360 k-points, 9 steps): 33 s on 16 vCPUs (Intel Xeon).", "r²SCAN single point with band energies (8 atoms, 360 k-points, bands at 261 k-points): 17 s on 16 vCPUs (Intel Xeon).", "Together these used 20 vCPU-minutes."]}}